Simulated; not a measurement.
{"fragment": "Cl", "formula": "Cl", "covered_by": "Cl*, 12 in the cell, or 7.6 a nm²", "face": "MnP-type RhSi(011)", "about": "Part of a network of reactions for the thermal atomic layer deposition of RhSi on itself. The slab was cut from the crystal at rev-vdW-DF2's lattice (a = 5.570, b = 3.107, c = 6.393 Å), and is 7.0 Å thick, with its lowest 50% of atoms held and Si outermost. In rev-vdW-DF2 it had the lowest surface energy of 38 endings of 9 low-index faces that aren't polar, each in its smallest cell, at chemical potentials midway between those of the film's equilibria with its two neighbouring solids. In rev-vdW-DF2's tests of this slab with Cl, CO and an adatom, a finer k-mesh than the energies' moved an energy of adsorption by up to 0.02 eV (1.2%), and more held layers by 0.05 eV (3.8%), where the percentages are of those energies' mean size. The film is taken to be this form of the crystal, though it may grow in another, or be amorphous.", "method": "Plane-wave PAW DFT in our DFT code. rev-vdW-DF2 made the structures and vibrations, from starts that learned potentials proposed, and r²SCAN+rVV10, optB88-vdW and RPBE are single points on those structures. optB88-vdW is close kin to rev-vdW-DF2, so their agreement shows little. RPBE has no dispersion, so it binds large fragments too weakly, to the slab and to each other. A star marks what is adsorbed. Energies are electronic, with no zero-point energy unless they say so. PET-MAD ran with D3 dispersion. The slab is Rh48Si48, with its lowest 48 atoms held, in a cell of 1.58 nm² by 22.5 Å, with a dipole correction. Its k-mesh is 2×2 shifted for structures and 2×2 shifted for energies, which are extrapolated from a Gaussian smearing of 0.2 eV. Each energy had a search for lower electronic states. rev-vdW-DF2's also tested for a magnet, and the other methods have spin only where it found one. In a bond or a structure the slab's atoms are marked (s) and the layer's (l), and z is from the slab's highest atom under the layer alone. Atoms count as bonded within 1.22 times the sum of their covalent radii plus 0.1 Å, and hollows of different stacking aren't told apart. Wavenumbers are with the slab held still, so by the reduced mass the stretch of a bond to one of its atoms is too low, by up to about half where that atom is much the lighter. The layer is held still too, so the stretch of a heavy atom's bond to one of its light atoms can be several times too low. The layer's copies are spectators, and whatever the equation names is added to them. Every structure has that same count, which stay whole on the slab but are arranged anew, and its energy is taken against the layer alone, as its own search arranged it, which needn't be the lowest way. What is added can squeeze the spectators into the rest of a small cell, which can cost more than on a wide face at this coverage. Only a metal atom that is added, bare or in a complex, may bond to spectators, and not if one of its ligands is their like. Any other bond to one counts as another species, and so as another step. Whether such a layer would form, or last at a process's temperature, isn't tested here.", "the_layer_alone_in_rev-vdW-DF2": {"copies_by_their_bonds": {"Cl to 1 Si": 8, "Cl to 2 Rh": 4}}, "known_errors": ["Against 9 binding energies of H, O and small molecules on Ru, Rh and Ir, derived from measurements, the mean absolute error was 0.33 eV (29% of the mean size) in rev-vdW-DF2, 0.49 (43%) in r²SCAN+rVV10, 0.33 (29%) in optB88-vdW and 0.29 (25%) in RPBE. In rev-vdW-DF2, all of them were too strong. RPBE's error is mostly that of NH₃ and two alkanes, which it binds too weakly or not at all. In rev-vdW-DF2, 7 differences between them of over 0.2 eV (0.61 on average) were 25% off, and 100% had the right sign. So rev-vdW-DF2 missed our pass mark (0.2 eV and 25%, with differences under 50% off and 85% right in sign). Trends between faces are barely tested. No measured case had a halogen, a precursor or a large ligand, or was on Mo or a compound.", "That check is of clean faces. Among spectators only two values were checked, water's binding among O on Ru and CO's barrier to burning among O on Rh (with 0.44 of a layer, against the measured 0.5), and the mean absolute error was 0.18 eV (20% of the mean size) in rev-vdW-DF2, 0.33 (37%) in r²SCAN+rVV10, 0.18 (21%) in optB88-vdW and 0.27 (30%) in RPBE. These are too few for a pass.", "A lower arrangement may exist. A fragment that is no step's reactant has seldom had such a start.", "Of 161 random states and tops on covered faces, a search twice as long from another seed found one lower by over 0.1 eV for 29 (18%), by 1.12 eV at most, and only a higher one for 25. It found one for 1 of the 2 that had none.", "In 14 random cases with no spin in the narrower cells, VASP's r²SCAN+rVV10 gave the saddles' heights over their two ends within 0.008 eV of this program's on average (1.0% of their mean size), and 0.04 eV at worst."], "search": "The learned potential PET-MAD relaxed 60 starts, and then 32 changes to the lowest. Another learned potential relaxed the lowest again. DFT relaxed 5 of the proposed structures.", "reaction": "Cl(g) → Cl*", "its_energy_eV": {"covered": {"rev-vdW-DF2": -2.62, "r²SCAN+rVV10": -2.64, "optB88-vdW": -2.54, "RPBE": -1.7, "range": "0.94 eV, 40% of their mean size (0.10 eV without RPBE)", "signs": "agree"}, "clean": {"rev-vdW-DF2": -3.63, "r²SCAN+rVV10": -3.73, "optB88-vdW": -3.63, "RPBE": -3.3}}, "rise_from_the_clean_face_eV": {"rev-vdW-DF2": 1.01, "r²SCAN+rVV10": 1.09, "optB88-vdW": 1.1, "RPBE": 1.6, "range": "0.59 eV, 49% of their mean size (0.09 eV without RPBE)", "signs": "agree"}, "in_rev-vdW-DF2": {"bonded": "Cl to 1 Si", "bonded_on_the_clean_face": "Cl to 1 Si", "bonds_to_the_slab_Å": {"Cl1–Si(s)": [2.07]}, "bader_charge_e": -0.68, "work_function_eV": {"the_layer_alone": 6.03, "with_it": 6.05}, "to_the_nearest_spectators_Å": ["Cl1–Cl(l) 3.25", "Cl1–Cl(l) 3.42", "Cl1–Cl(l) 3.57"], "structure_Å": "Cl1 0.00 0.00 2.04; Si(s) 0.17 -0.13 -0.01; Cl(l) 3.11 0.05 1.10; Cl(l) -3.26 -0.15 1.03; Cl(l) 1.45 -3.12 1.10"}, "run_times": ["a search for a fragment's layers with the learned potential PET-MAD (116 atoms): 2,883 s on 16 vCPUs (AMD EPYC).", "anneals by molecular dynamics, and relaxations with a learned potential, and not DFT (108 atoms): 26 s on one shared H100.", "relaxations with a learned potential, and not DFT, 2 runs (108 to 109 atoms): 1 to 2 s each on one shared H100.", "rev-vdW-DF2 relaxation of a slab in our DFT code, 9 runs (108 to 109 atoms): 83 to 202 s each on 16 vCPUs (AMD EPYC, Intel Xeon).", "rev-vdW-DF2 single point on a slab in our DFT code, with a search for lower electronic states, 4 runs (108 to 109 atoms): 33 to 403 s each on 16 vCPUs (AMD EPYC).", "a search for a fragment's poses with the learned potential PET-MAD (97 atoms): 72 s on 16 vCPUs (AMD EPYC).", "a search for a fragment's poses among spectators with the learned potential PET-MAD (109 atoms): 279 s on 16 vCPUs (AMD EPYC).", "r²SCAN+rVV10 single point on a slab in our DFT code, with a search for lower electronic states, 2 runs (108 to 109 atoms): 141 to 247 s each on 16 vCPUs (AMD EPYC, Intel Xeon).", "optB88-vdW single point on a slab in our DFT code, with a search for lower electronic states, 2 runs (108 to 109 atoms): 32 to 39 s each on 16 vCPUs (AMD EPYC).", "RPBE single point on a slab in our DFT code, with a search for lower electronic states, 2 runs (108 to 109 atoms): 23 to 34 s each on 16 vCPUs (AMD EPYC).", "rev-vdW-DF2 force constants of an adsorbate by finite differences in our DFT code (109 atoms): 245 s on 16 vCPUs (Intel Xeon)."]}